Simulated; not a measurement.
{"formula": "AgVO3", "space_group": "P2_1/m", "property": "relaxed structure and formation energy", "method": {"name": "r²SCAN", "program": "dft", "known_error": "On oxides and halides in our tests, it missed measured formation enthalpies by 0.07 eV per atom and volumes by 1% on average. Its competing phases and elements may have used any of our builds. Put on one zero, their energies agreed within 0.13 meV per atom in nine of ten, but about one magnetic run in fifty ended in another state."}, "notes": ["A learned potential took the relaxation's first steps, and DFT finished it. No distortion of lower symmetry was looked for, except any that an order of spins or orbitals brings, so the crystal may be unstable against one.", "The hull is built from a list of measured and predicted phases of these elements, in the same method. Most of those were relaxed by a learned potential and then loosely by DFT, which in a few left the potential's cell as it was.", "In our tests the cohesive energies of 22 transition metals missed by 0.4 eV per atom on average, and a compound carries its elements' errors in proportion.", "A label such as O1 counts that element's sites, in the structure's order.", "The formation energy is relative to fcc Ag, bcc V and O₂ molecules.", "r²SCAN puts Cu's and Ag's filled d levels too high, so such a compound's gap is typically 0.8 to 1.5 eV too narrow, and can close."], "values": {"formation_energy_eV_per_atom": -1.847, "energy_above_hull_meV_per_atom": 7, "cohesive_energy_eV_per_atom": 5.06, "band_gap_eV": 1.77, "gap_is_direct": false, "least_direct_gap_eV": 2.04, "density_g_per_cm3": 4.63, "volume_Å3_per_atom": 14.83, "magnetic_order": "none", "dimensions_of_bonding": 3, "is_polar": false, "nearest_neighbours_Å": {"V–O": 1.66, "Ag–O": 2.31}, "neighbours": {"Ag": "5 O (2 at 2.31, 2 at 2.39 and 1 at 2.46 Å) [distorted AgO₅ square pyramid]", "V": "5 O (2 at 1.66 to 1.67 and 3 at 1.88 to 1.99 Å, the nearest two 110° apart)", "O1": "1 V at 1.67 Å and 3 Ag (2 at 2.39 and 1 at 2.46 Å)", "O2": "3 V (2 at 1.88 and 1 at 1.99 Å)", "O3": "1 V at 1.66 Å and 2 Ag at 2.31 Å"}, "shortest_distances_of_other_pairs_Å": {"V–V": 3.11, "Ag–Ag": 3.55, "Ag–V": 3.55}, "lowest_mixture_of_other_formulas": [{"formula": "AgV3O8", "space_group": "P2_1/m", "share_of_atoms": 0.6, "formation_energy_eV_per_atom": -2.23, "structure_is_from": "the Materials Project"}, {"formula": "Ag3VO4", "space_group": "C2/c", "share_of_atoms": 0.4, "formation_energy_eV_per_atom": -1.264, "structure_is_from": "the Materials Project"}], "energy_above_that_mixture_meV_per_atom": -4}, "measured": ["Measured on AgVO3 (orthorhombic): density 5200 kg/m³, or 5.2 g/cm³.", "Measured on AgVO3 (orthorhombic): density 5.2 g/cm³.", "Measured on VAgO3 (C2/c): volume 14.08 Å³/atom (diffraction)."], "structure": {"cell": {"a": 5.648, "b": 3.612, "c": 7.625, "beta": 107.59}, "sites": [["Ag", "2e", 0.1247, 0.25, 0.3479], ["V", "2e", 0.4479, 0.25, 0.8265], ["O", "2e", 0.1611, 0.25, 0.6776], ["O", "2e", 0.5315, 0.25, 0.0999], ["O", "2e", 0.6558, 0.25, 0.7124]], "relaxed_in": "r²SCAN", "before_relaxation": {"source": "a calculated one from the Open Quantum Materials Database", "space_group": "P2_1/m", "cell": {"a": 5.624, "b": 3.643, "c": 7.703, "beta": 107.12}, "sites": [["Ag", "2e", 0.1081, 0.25, 0.3434], ["V", "2e", 0.4591, 0.25, 0.8292], ["O", "2e", 0.1749, 0.25, 0.6707], ["O", "2e", 0.5278, 0.25, 0.1006], ["O", "2e", 0.6842, 0.25, 0.7246]]}}, "notes_on_the_results": {"notes": ["Through its 5 O, Ag shares edges with 4 Ag, and corners with 5 V. Through its 5 O, V shares edges with 2 V, and corners with 5 Ag and 2 V (V–O–V 147°).", "The crystal lies 7 meV per atom above another structure of this formula, one from the Materials Project in space group Cm. That structure has a formation energy of −1.854 eV per atom and 12.5 Å³ per atom, and is listed with 20 atoms in its primitive cell. On its own mesh of k-points, that structure's gap is 1.8 eV in r²SCAN. The Materials Project or the COD lists a sample in that space group.", "No moments survive from a start with parallel spins.", "The band gap is indirect, from the zone-boundary point k = (0.5, 0, −0.5) to a point near k = (0, 0.44, 0). The least direct gap lies at a point near k = (0, 0.33, 0). Here k is in the reciprocal axes of the conventional cell."]}, "run_times": {"relaxation_and_ground_state": ["The learned potential PET-OMat, first guess at the structure, which DFT may not use (10 atoms): 11 s on 4 vCPUs (AMD EPYC).", "r²SCAN single point, 2 runs (10 atoms): 13 s (72 k-points, spin-polarised) and 14 s (240 k-points) on 4 vCPUs (AMD EPYC).", "r²SCAN relaxation (10 atoms, 72 k-points, 9 steps): 22 s on 4 vCPUs (AMD EPYC).", "r²SCAN single point with band energies (10 atoms, 72 k-points, bands at 142 k-points): 7 s on 16 vCPUs (AMD EPYC).", "r²SCAN single point with band energies (10 atoms, 72 k-points, bands at 44 k-points): 8 s on 4 vCPUs (AMD EPYC).", "Together these used 6.4 vCPU-minutes."]}}